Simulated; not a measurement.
{"property": "XPS core-level shifts at a defect", "host": "hexagonal La₂O₃", "formula": "La2O3", "space_group": "P-3m1", "defect": "Zr on a site of La next to a vacancy of O", "symbol": "Zr_La–v_O(+1)", "charge": 1, "series": ["Core-level shifts of Zr in hexagonal La₂O₃", "Core-level shifts of the host's atoms around a guest on a site of La next to a vacancy of O in hexagonal La₂O₃"], "method": "Every value is calculated by DFT, and not measured, in the plane-wave PAW program VASP 6.6.1. The cell has 120 sites, on a lattice from r²SCAN in our DFT code, with one mean-value k-point, a cutoff of 410 eV and the PAW files La, O and Zr_sv. The start is the lowest state of this charge in an earlier search of many sites, shapes and spins, in r²SCAN and HSE06. Its relaxation is in the meta-GGA r²SCAN, as a closed shell. That state's bonds, charges and core levels are used to choose at most three atoms, within 5.5 Å of the defect. On that structure, r²SCAN, the screened hybrid HSE06 and the GGA PBEsol give each one's binding energy as the difference of two total energies (ΔSCF), without and with a whole core hole. Its electron leaves the cell, the valence electrons relax, and the atoms and the other core electrons are held. The hole has no spin, and there is no spin–orbit coupling. Such an energy holds a constant of the PAW file, so only its shift is given, from a reference in the same supercell. Our own code aligns each cell with the perfect one by its far atoms' core levels, and takes out the potential of a charged defect's images, as Kumagai and Oba's point charges (Phys. Rev. B 89, 195205) in the crystal's calculated static permittivity. Bader charges are from critic2, with the smooth valence density summed in the whole density's basins, so they can differ from all-electron ones. The warm-ups start from neutral atoms' density, which in a charged cell draws a harmless warning from VASP's mixer (BRMIX).", "definitions": "A positive shift is to a higher binding energy. It's that between two peaks of one sample, with one Fermi level, in the limit of few defects. A defect that moves the Fermi level also moves all the peaks together, which isn't counted. A charged defect's own potential is counted, with no screening by free carriers or by a nearby defect of the other sign. The initial-state part is from the Kohn–Sham core level in the ground state, and the screening part is the rest, which is negative where the electrons screen the hole better than at the reference. The final state is the one that an SCF with a closed shell reached, and there are no satellites, widths or intensities. Few atoms lie beside a dilute defect, so a shift doesn't show that its peak could be seen. A small v is a vacancy.", "lab_check": "This method missed its lab check, whose mark was a mean miss of 25%. On 36 shifts of a host's atom with one or two known bonds changed, r²SCAN's mean miss was 0.63 eV, or 56% of the measured shifts' mean size (59% in HSE06 and 52% in PBEsol). Of the 34 that were measured at 0.3 eV or more, it gave 33 the right sign and 1 almost no shift, but it gave the smaller shift of Si–H in silicon the wrong sign. All are lines of O, C, Si, Ge or As, so no metal's line was checked, and none was measured at a lone defect in a bulk crystal. They are of the same bond at a surface, at an interface or in a film, where its strain, screening and charge differ. Our shift was too large in 13 of the 14 where our defect was charged (mostly O–H), and too small in 15 of the 22 where it was neutral. On 6 shifts between two forms of a guest, mostly in heavily doped or implanted samples, r²SCAN's mean miss was 2.55 eV (89%), with every sign right. Most of that miss is from two shifts in SiO₂ between forms of opposite charge, which it made about 2.5 times too large.", "known_error": "In our tests in r²SCAN, a cell about twice as large moved 35 shifts at 16 charged defects by a mean 0.02 eV (1.5% of their mean size) and at most 0.08, and 12 shifts at 6 neutral ones by a mean 0.04 eV (6%) and at most 0.15, at a deep defect in silicon. A cutoff of 600 eV with harder PAW files for the light elements moved 20 shifts by a mean 0.01 eV (0.7%). Like atoms' core levels in the perfect cells differ by up to 0.04 eV, and mostly by under 0.01, so a shift of under 0.1 eV means little. Searching 61 defects again, with three times the random moves, found a lower state at 7 of their 183 stable charges (4%).", "lines": [{"line": "Zr 3d", "atom": "Zr1", "which": "the defect's own Zr", "neighbours_in_r²SCAN": "5 O at 2.05 to 2.23 Å", "Bader_charge_in_r²SCAN_e": 1.88, "against": "the line of Zr_La(+1) in the same crystal", "note": "With the hole the far atoms feel only part of the charge that they do of a hole in the perfect crystal (59% in r²SCAN, 55% in HSE06 and 65% in PBEsol). So some charge may have fallen towards that hole, or another final state may lie close by, and this shift is less sure.", "shift_eV": {"r²SCAN": -0.91, "HSE06": -0.99, "PBEsol": -0.76}, "agreement_between_methods": "The three methods agree on the sign. They span 0.23 eV, or 26% of their mean size.", "parts_in_r²SCAN_eV": {"initial_state": -0.25, "screening": -0.66}, "alignment_and_images_included_in_r²SCAN_eV": -0.02, "reference_sites_in_r²SCAN": [{"neighbours": "6 O at 2.06 to 2.24 Å", "Bader_charge_e": 2.58}]}, {"line": "O 1s", "atom": "O6", "which": "the O whose bonds the defect changes most, or one of several such, which is on or near a site of its own, 2.2 Å from the nearest part of the defect", "neighbours_in_r²SCAN": "1 Zr at 2.23 Å, 4 La at 2.68 to 2.80 Å and 2 O at 2.78 to 2.80 Å", "Bader_charge_in_r²SCAN_e": -1.43, "against": "the line of O on the same kind of site in the perfect crystal", "shift_eV": {"r²SCAN": 0.26, "HSE06": 0.27, "PBEsol": 0.25}, "shift_from_the_mean_line_of_all_its_sites_eV": {"r²SCAN": 0.0, "HSE06": 0.01, "PBEsol": -0.01}, "agreement_between_methods": "The three methods agree on the sign. They span 0.02 eV, or 8% of their mean size.", "parts_in_r²SCAN_eV": {"initial_state": 0.28, "screening": -0.02}, "alignment_and_images_included_in_r²SCAN_eV": 0.02, "reference_sites_in_r²SCAN": [{"is_this_atom's": true, "share": 0.33, "neighbours": "6 La at 2.73 Å", "Bader_charge_e": -1.44, "shift_from_the_mean_eV": -0.26}, {"share": 0.67, "neighbours": "4 La at 2.37 to 2.45 Å", "Bader_charge_e": -1.36, "shift_from_the_mean_eV": 0.13}]}, {"line": "O 1s", "atom": "O2", "which": "of the O at and around the defect, the one with the largest initial-state shift, which is on or near a site of its own, 2.1 Å from the nearest part of the defect", "neighbours_in_r²SCAN": "1 Zr at 2.05 Å and 3 La at 2.43 to 2.47 Å", "Bader_charge_in_r²SCAN_e": -1.36, "against": "the line of O on the same kind of site in the perfect crystal", "shift_eV": {"r²SCAN": 0.45, "HSE06": 0.47, "PBEsol": 0.45}, "shift_from_the_mean_line_of_all_its_sites_eV": {"r²SCAN": 0.58, "HSE06": 0.6, "PBEsol": 0.58}, "agreement_between_methods": "The three methods agree on the sign. They span 0.02 eV, or 4% of their mean size.", "parts_in_r²SCAN_eV": {"initial_state": 0.49, "screening": -0.04}, "alignment_and_images_included_in_r²SCAN_eV": 0.02, "reference_sites_in_r²SCAN": [{"share": 0.33, "neighbours": "6 La at 2.73 Å", "Bader_charge_e": -1.44, "shift_from_the_mean_eV": -0.26}, {"is_this_atom's": true, "share": 0.67, "neighbours": "4 La at 2.37 to 2.45 Å", "Bader_charge_e": -1.36, "shift_from_the_mean_eV": 0.13}]}], "structure_in_r²SCAN": {"shape": "One Zr lies 0.30 Å from a 7-fold site of La, with 5 O at 2.05 to 2.23 Å. A 6-fold site of O is empty, 2.88 Å from the Zr. The empty site of O is of kind 1 of 2, which has 6 La at 2.73 Å in the perfect crystal.", "largest_force_eV_per_Å": 0.03, "nearest_and_most_shifted_atoms": {"columns": "atom, x, y and z (Å from the defect's middle), Bader charge (e), and initial-state shift (eV; La 3d, O 1s and Zr 3d) from its own site in the perfect crystal, or for one of the defect's own atoms from its reference", "rows": ["Zr1 -1.033 0.496 -0.875 +1.88 -0.25", "O2 -0.872 -1.491 -1.357 -1.36 +0.49", "O3 -2.682 1.729 -1.277 -1.36 +0.36", "O4 0.745 1.602 -1.212 -1.39 +0.38", "O5 -0.993 0.578 -3.029 -1.35 +0.31", "O6 -2.482 -0.308 0.609 -1.43 +0.28", "La7 2.946 0.676 -0.651 +1.96 +0.11", "La8 -0.949 -1.597 2.387 +1.96 +0.01", "La9 1.004 1.843 2.413 +1.99 -0.03", "La10 1.042 -2.830 -0.690 +1.97 +0.05", "La11 3.086 -1.677 2.413 +1.97 -0.03", "O12 2.946 0.611 3.028 -1.38 +0.08", "O13 1.043 -2.717 3.027 -1.37 +0.10", "O14 2.981 -1.615 -1.287 -1.37 +0.11", "O15 -0.902 0.644 3.119 -1.36 +0.03", "O16 -0.933 3.082 0.996 -1.43 +0.00", "La17 -2.848 -2.749 -0.642 +2.09 +0.27", "La18 -4.792 0.691 -0.625 +2.09 +0.25", "La19 0.994 3.991 -0.622 +2.10 +0.21"]}, "references": {"Zr_La(+1)": "One Zr lies on a 7-fold site of La, with 6 O at 2.06 to 2.24 Å."}, "primitive_cell_Å": ["3.9352 0.0000 0.0000", "-1.9676 3.4080 0.0000", "0.0000 0.0000 6.1270"], "supercell_matrix": [[2, 4, 0], [2, -2, 0], [-1, -2, -2]], "nearest_image_Å": 13.6}, "run_times": ["r²SCAN relaxation in VASP, with core levels and a triplet's single point, 2 runs (119 to 120 atoms): 3,143 to 4,998 s each on 16 vCPUs (AMD EPYC, Intel Xeon).", "r²SCAN relaxation of the perfect cell in VASP, with core levels (120 atoms): 1,021 s on 16 vCPUs (AMD EPYC).", "r²SCAN single point in VASP, and its Bader charges in critic2, 3 runs (119 to 120 atoms): 481 to 2,693 s each on 16 vCPUs (AMD EPYC).", "r²SCAN single points without a core hole and with each, in VASP, from a semilocal warm-up, 3 runs (119 to 120 atoms): 2,306 to 6,442 s each on 16 vCPUs (AMD EPYC, Intel Xeon).", "HSE06 single point without a core hole, in VASP, from a semilocal warm-up, 3 runs (119 to 120 atoms): 1,283 to 1,659 s each on 16 vCPUs (AMD EPYC, Intel Xeon).", "HSE06 single point with a core hole, in VASP, from a semilocal warm-up, 6 runs (119 to 120 atoms): 1,027 to 1,957 s each on 16 vCPUs (AMD EPYC, Intel Xeon).", "PBEsol single points without a core hole and with each, in VASP, from a semilocal warm-up, 3 runs (119 to 120 atoms): 351 to 1,007 s each on 16 vCPUs (AMD EPYC, Intel Xeon).", "PBEsol single point without a core hole, in VASP, from a semilocal warm-up (120 atoms): 292 s on 16 vCPUs (AMD EPYC)."]}